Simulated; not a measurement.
{"formula": "(NH4)2Mg3(SO4)3(OH)2·2H2O", "space_group": "Cmc2_1", "property": "point defect", "of": {"defect": "F on O's site", "site": ["O", "8b", 0.1136, 0.1605, 0.2592]}, "method": {"name": "r²SCAN+rVV10 supercell at one k-point, searched from several starting structures in PBEsol, corrected for its size, and set against HSE06's band edges", "program": "VASP 6.6.1, with our DFT code for the band edges and the permittivity, and pydefect 0.10.1 for the correction"}, "notes": ["Only the nearest neighbours are listed, so longer bonds may be left out.", "The remaining notes are on the crystal's structure and ground state.", "The gap in r²SCAN+rVV10 is typically 20 to 30% too narrow, by our tests."], "caution": "Some of these results are doubtful; see the notes after them.", "structure": {"cell": {"a": 17.955, "b": 7.447, "c": 9.773}, "sites": [["N", "8b", 0.1943, 0.0357, 0.0023], ["H", "4a", 0, 0.1958, 0.5068], ["H", "4a", 0, 0.473, 0.7565], ["H", "8b", 0.084, 0.1664, 0.7125], ["H", "8b", 0.1631, 0.2575, 0.7113], ["H", "8b", 0.1571, 0.0532, 0.5458], ["H", "8b", 0.219, 0.0207, 0.4177], ["H", "8b", 0.1677, 0.1528, 0.9777], ["H", "8b", 0.2354, 0.059, 0.0731], ["Mg", "4a", 0, 0.1984, 0.26], ["Mg", "8b", 0.085, 0.4602, 0.5432], ["S", "4a", 0, 0.1879, 0.939], ["S", "8b", 0.1725, 0.2994, 0.2694], ["O", "4a", 0, 0.0772, 0.8125], ["O", "4a", 0, 0.0707, 0.0606], ["O", "4a", 0, 0.3074, 0.4555], ["O", "4a", 0, 0.4531, 0.1753], ["O", "8b", 0.0672, 0.3026, 0.9363], ["O", "8b", 0.1136, 0.1605, 0.2592], ["O", "8b", 0.1189, 0.2325, 0.6549], ["O", "8b", 0.1605, 0.4091, 0.3931], ["O", "8b", 0.1711, 0.413, 0.1447], ["O", "8b", 0.2455, 0.209, 0.279]], "relaxed_in": "r²SCAN+rVV10", "starting_structure": "a measured one from the Crystallography Open Database"}, "values": {"stable_charges": null, "transition_levels": null, "formation_energy_with_fermi_level_at_valence_band_top_eV": null, "formation_energy_with_fermi_level_in_mid_gap_eV": null}, "ground_state": {"method": "r²SCAN+rVV10", "program": "our DFT code", "energy_above_hull_meV_per_atom": 0, "magnetic_order": "none"}, "notes_on_the_results": {"notes": ["Charges from +1 to −1 were calculated, in a supercell of 152 atoms whose images lie 9.7 Å apart. There, at one mean-value k-point, away from Γ, VASP relaxed 13 defect structures with PBEsol, and then, with r²SCAN+rVV10, the best at each charge that the defect held. A relaxation stops, often at its first step in the second functional, once it is predicted to gain under 4 meV more in the first or 8 meV in the second, and that gain is counted. One that runs out of steps may have up to 50 meV left. The size correction (after Kumagai and Oba) uses a static permittivity of 5.7 to 8.6 by axis. Of two sites it is on the one that is lowest at a charge of +1, by 0.50 eV in PBEsol. Its other charges were started only there, and on another site its levels may differ. Of the ten sites that O has, only three were calculated.", "The band edges are HSE06's, by our DFT code, 7.2 eV apart. Aligned by the mean electrostatic potential, HSE06's valence-band top lies 0.84 eV below r²SCAN+rVV10's, and its conduction-band bottom 0.48 eV above r²SCAN+rVV10's, whose gap is 5.91 eV with the supercell's settings. Unless it is said below, a deep level stays put while those edges move, so its depth changes by that edge's shift.", "The defect's levels aren't settled, since at a charge of 0 a run didn't finish or didn't settle.", "The study goes on without counting those runs of the defect, so none of the numbers below is settled. That leaves no calculated state at a charge of 0, though one there may be stable. It may lie far lower, so any formation energy below may be far too high, and any charge beyond those that were calculated is a guess. As the Fermi level rises through the gap, the defect's charge goes from +1 to −1. (+1/−1) isn't settled: at a charge of 0, a state that holds its hole may be missing. Whatever that state's energy, the charges +1 and −1 cross 3.38 eV above the valence-band top and 3.86 eV below the conduction-band bottom, so the acceptor level is at least that deep. The charge of +1 may not be stable at all, since the state at a charge of 0 may lie lower.", "At a charge of +1, it has 1 S at 1.64 Å and 1 Mg at 2.28 Å, where O had 1 S at 1.48 Å and 1 Mg at 2.06 Å. At a charge of −1, it has 1 H at 1.48 Å and 1 Mg at 1.93 Å, where O had 1 S at 1.48 Å and 1 Mg at 2.06 Å (of which 1 S is now 3.15 Å away), and lies 0.8 Å off the site, and one S atom has moved 1.0 Å away from the defect's site.", "Formation energy, not settled: 1.97 eV with the Fermi level in mid-gap (−1.17 eV at the valence-band top and −1.65 eV at the conduction-band bottom), with chemical potentials, counted from the elements at 0 K, of −3.87 eV for F and −2.34 eV for O, in equilibrium with elemental S, solid Mg(OH)₂ from the Materials Project, solid MgSO₄·H₂O from the Materials Project, solid Mg(OH)F from the Materials Project and solid MgSO₄·7H₂O from the Materials Project. By these energies the crystal can't form from H₂, N₂ and O₂ at 1000 K and 1 bar (−0.71 eV for H, −1.03 eV for N and −1.10 eV for O), so the growth that needs the least of those gases is taken, whether or not it is the best. Where the energy is below zero, the defect would form until it had moved the Fermi level.", "At a charge of 0 at least one starting structure didn't settle, or rearranged the whole cell, and is left out. It didn't settle on every site, so a lower one may have been missed. Not every starting structure settled in the search for a distortion that traps a hole at a charge of −1, so a lower state at a charge of 0 may have been missed.", "These further numbers aren't settled. At a charge of 0 the search for a trapped hole found one that is bound by 3.88 eV, but without the hole that structure relaxes in PBEsol to 0.12 eV below the counted one at −1. The distortion that traps the hole costs 1.71 eV, so that its light would peak at 1.64 eV. With a calculated band mass of 8.1 free-electron masses, a hydrogen-like model would bind the hole at a charge of 0 by roughly 2.4 eV, though it doesn't hold for so tight an orbit."], "on_the_method": {"known_error": "Twenty donors' levels were 0.15 eV from measured ones on average, but the seven deeper than 0.1 eV were 0.4 off and the worst 1.4; formation energies were 0.5 eV off for Schottky and Frenkel pairs, nearly all in halides, and a like calculation of neutral oxygen vacancies was 0.8 eV off."}}, "run_times": {"this_property": ["Our DFT code, r²SCAN single point, 2 runs (76 atoms): 16 s (3×3×3 k-mesh) and 31 s (72 k-points) on 16 vCPUs (AMD EPYC).", "Our DFT code, r²SCAN single point with band energies, 4 runs (76 atoms): from 21 s (3×3×3 k-mesh, bands at 10 k-points) to 41 s (3×3×3 k-mesh, bands at 34 k-points) on 16 vCPUs, summing to 2.0 min.", "Our DFT code, HSE06 single point with band energies (76 atoms, 12 k-points, bands at 1 k-point): 2.6 min on 32 vCPUs (Intel Xeon).", "Our DFT code, r²SCAN DFPT Γ-point phonons, permittivity and Born charges with their ground state (76 atoms, 3×3×3 k-mesh, further k-points of its own for the field's response): 18 min on 16 vCPUs (Intel Xeon).", "pydefect, finite-size charge corrections, 25 runs: 2 to 5 s each on 4 vCPUs, summing to 70 s.", "Its runs, timed or not, include those on the perfect crystal, and any on an element, but not those behind its hull of competing phases."]}}